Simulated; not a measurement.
{"formula": "ScZr3", "space_group": "Pmm2", "property": "relaxed structure and formation energy", "method": {"name": "r²SCAN", "program": "dft", "known_error": "On alloys and other crystals with few anions or none in our tests, it missed measured formation enthalpies by 0.05 eV per atom and volumes by 1.5% on average. Its competing phases and elements may have used any of our builds. Put on one zero, their energies agreed within 0.13 meV per atom in nine of ten, but about one magnetic run in fifty ended in another state."}, "notes": ["A learned potential took the relaxation's first steps, and DFT finished it. No distortion of lower symmetry was looked for, except any that an order of spins or orbitals brings, so the crystal may be unstable against one.", "The hull is built from a list of measured and predicted phases of these elements, in the same method. Most of those were relaxed by a learned potential and then loosely by DFT, which in a few left the potential's cell as it was.", "In our tests the cohesive energies of 22 transition metals missed by 0.4 eV per atom on average, and a compound carries its elements' errors in proportion.", "The states at the Fermi level are averaged over about 0.1 eV.", "A label such as Zr1 counts that element's sites, in the structure's order.", "The formation energy is relative to hcp Sc (ferromagnetic in r²SCAN, unlike the real metal; the moments lower that metal by about 40 meV per Sc atom) and ω-Zr (lower in r²SCAN than its usual form)."], "structure": {"cell": {"a": 3.258, "b": 5.121, "c": 5.666}, "sites": [["Sc", "1a", 0, 0, 0], ["Zr", "1b", 0, 0.5, 0.3296], ["Zr", "1c", 0.5, 0, 0.4957], ["Zr", "1d", 0.5, 0.5, 0.8265]], "relaxed_in": "r²SCAN", "before_relaxation": {"source": "a calculated one from the Alexandria database", "space_group": "Pmm2", "cell": {"a": 3.238, "b": 5.131, "c": 5.647}, "sites": [["Sc", "1a", 0, 0, 0], ["Zr", "1b", 0, 0.5, 0.3292], ["Zr", "1c", 0.5, 0, 0.4967], ["Zr", "1d", 0.5, 0.5, 0.8276]]}}, "values": {"formation_energy_eV_per_atom": 0.0, "energy_above_hull_meV_per_atom": 17, "cohesive_energy_eV_per_atom": 5.27, "band_gap_eV": 0.0, "states_at_fermi_level_per_eV_per_atom": 0.71, "unenhanced_sommerfeld_coefficient_mJ_per_K2_per_mol_of_atoms": 1.68, "density_g_per_cm3": 5.6, "volume_Å3_per_atom": 23.63, "magnetic_order": "none", "dimensions_of_bonding": 3, "is_polar": true, "nearest_neighbours_Å": {"Sc–Zr": 3.17, "Zr–Zr": 3.17}, "neighbours": {"Sc": "10 Zr at 3.17 to 3.29 Å and 2 Sc at 3.26 Å [anticuboctahedron]", "Zr1": "2 Sc at 3.17 Å and 10 Zr at 3.18 to 3.28 Å [anticuboctahedron]", "Zr2": "8 Zr (2 at 3.17, 4 at 3.18 and 2 at 3.26 Å) and 4 Sc (2 at 3.25 and 2 at 3.29 Å) [anticuboctahedron]", "Zr3": "8 Zr at 3.17 to 3.28 Å and 4 Sc at 3.19 Å [anticuboctahedron]"}, "lowest_mixture_of_other_formulas": [{"formula": "ScZr8", "space_group": "P6/mmm", "share_of_atoms": 0.844, "formation_energy_eV_per_atom": -0.02, "structure_is_by_analogy": true}, {"formula": "Sc", "share_of_atoms": 0.156}], "energy_above_that_mixture_meV_per_atom": 17}, "notes_on_the_results": {"notes": ["Another structure of this formula, one from the Materials Project in space group P6_3/mmc, lies 10 meV per atom below the crystal. That structure has a formation energy of −0.010 eV per atom and 23.6 Å³ per atom, and is listed with 8 atoms in its primitive cell. On its own mesh of k-points, that structure's gap is zero in r²SCAN.", "No lower state came from starting with parallel or opposed spins."]}, "run_times": {"relaxation_and_ground_state": ["The learned potential PET-MAD, first guess at the structure, which DFT may not use (4 atoms): 7 s on 4 vCPUs (AMD EPYC).", "r²SCAN single point, 11 runs (4 atoms): from 9 s (320 k-points, light settings) to 17 s (320 k-points, spin-polarised, light settings) on 4 vCPUs (Intel Xeon), summing to 2.7 min.", "r²SCAN relaxation (4 atoms, 400 k-points, 5 steps): 21 s on 4 vCPUs (Intel Xeon).", "r²SCAN relaxation (4 atoms, 2,200 k-points, 4 steps): 17 s on 16 vCPUs (Intel Xeon).", "r²SCAN single point with band energies (4 atoms, 450 k-points, bands at 360 k-points): 13 s on 4 vCPUs (AMD EPYC).", "Together these used 18 vCPU-minutes."]}}